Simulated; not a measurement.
{"formula": "Ca2MgNpO6", "space_group": "P2_1/c", "property": "magnetic ground state among collinear orders", "method": {"name": "r²SCAN+U (U = 1 eV on Np)", "program": "dft", "known_error": "Our tests don't give its error for the magnetic order of a compound of Np or Pu, and it can choose the wrong order, or give one to a crystal that really has none."}, "notes": ["The moments are spins alone, and a site's is that within a sphere whose radius is about 0.4 of its atom's shortest bond.", "A label such as O1 counts that element's sites, in the structure's order.", "The values with spin–orbit coupling rest on a further run, with no atom moved and the spins started along c. All the others leave it out. A small change in an actinide's spin doesn't show that the coupling matters little.", "The moments on neptunium are the spins alone, without the orbital moment, which opposes the spin and is usually as large or larger. The real moments on neptunium, and their order, may be quite different, or they may vanish.", "With spin–orbit coupling a gap in r²SCAN+U is usually too narrow, so it needn't be nearer the real one than the gap without."], "caution": "Some of these results are doubtful; see the notes after them.", "values": {"magnetic_order": "ferromagnetic", "kind_of_order_is_decided_in_this_method": false, "net_moment_μB_per_formula_unit": 1.0, "magnetisation_T": 0.092, "site_moments_μB": {"Np": 1.04, "O1": -0.05, "O2": -0.05, "O3": -0.05}, "with_spin_orbit": {"sizes_of_spin_moments_μB": {"Np": 0.96}, "net_spin_moment_μB_per_formula_unit": 0.95}, "without_it_on_the_same_k_points": {"sizes_of_spin_moments_μB": {"Np": 1.04}, "net_spin_moment_μB_per_formula_unit": 1.0}, "list_of_orders": [{"order": "parallel spins", "energy_meV_per_magnetic_atom": 0}, {"order": "spins opposed in none of the Np–Np pairs at 5.55 Å, half at 5.61 Å and all at 5.73 Å", "energy_meV_per_magnetic_atom": 0.1}, {"order": "spins opposed in all of the Np–Np pairs at 5.55 Å, none at 5.61 Å and none at 5.73 Å", "energy_meV_per_magnetic_atom": 0.1}, {"order": "spins opposed in all of the Np–Np pairs at 5.55 Å, half at 5.61 Å and all at 5.73 Å", "energy_meV_per_magnetic_atom": 0.1}]}, "structure": {"cell": {"a": 5.551, "b": 5.73, "c": 9.65, "beta": 124.46}, "sites": [["Ca", "4e", 0.2312, 0.0543, 0.747], ["Mg", "2a", 0, 0, 0], ["Np", "2d", 0.5, 0, 0.5], ["O", "4e", 0.1485, 0.1981, 0.4473], ["O", "4e", 0.2436, 0.7055, 0.4404], ["O", "4e", 0.36, 0.0409, 0.2527]], "relaxed_in": "r²SCAN+U (U = 1 eV on Np)", "starting_structure": "a calculated one from the Alexandria database"}, "ground_state": {"method": "r²SCAN+U", "program": "dft", "energy_above_hull_meV_per_atom": 12}, "notes_on_the_results": {"notes": ["By their coarse meshes of k-points, the list's energies can be several meV off.", "The lowest orders that were compared lie within 1 meV per magnetic atom of each other, so in this method the crystal would order only below about 10 K, if at all, unless other pairs of spins couple more strongly.", "The magnetic order is undecided, since the lowest states are too close to rank with confidence. One of them has opposed spins and no net moment, and the values are for another.", "This is the lowest state found from nine collinear starts. The list's distances and energies, per Np, are from rougher runs with fewer k-points, on the structure relaxed from parallel spins. With the full k-points, and relaxed only where that promised a gain, the best other state of short period (spins opposed in all of the pairs at 5.55 Å, none at 5.61 Å and none at 5.73 Å) lies 0.2 meV per Np higher. An order that turns over less often, as with two layers up and two down, or unevenly, as with one spin in four, lies closer to parallel spins, at +0.1 meV per Np with the full k-points, but isn't counted as the best other state. In the rougher runs, an opposed order at +0.1 meV per Np has a gap in r²SCAN+U that is 0.05 eV wider than parallel spins'. The list leaves out further states, from +0.2 up.", "The electrons with a U may settle in several states, and this is the lowest that a search found in this cell."]}}